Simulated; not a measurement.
{"formula": "OsSb2", "space_group": "Pnnm", "property": "relaxed structure and ground state", "method": {"name": "LDA", "program": "dft", "in_general": "The crystal is relaxed with density functional theory in a plane-wave PAW code, using LDA, the local density approximation, with spin. DFT starts from a learned potential's guess (PET-MAD or PET-OMat) where that lies near the starting structure, and from the starting structure too where the guess goes far. A few collinear magnetic orders are tried wherever a moment survives, and the relaxation keeps the starting symmetry unless such an order lowers it. All this is at 0 K, for perfectly ordered crystals, without zero-point energy, spin–orbit coupling, a Hubbard U or long-range dispersion forces.", "caveats": ["Its PAW files were made for PBE, and in tests two programs' LDA formation energies typically differed by 0.01 eV per atom, and by 0.02 in oxides."]}, "structure": {"cell": {"a": 5.918, "b": 6.649, "c": 3.187}, "sites": [["Os", "2a", 0, 0, 0], ["Sb", "4g", 0.1811, 0.3578, 0]], "relaxed_in": "LDA", "starting_structure": "a measured one from the Crystallography Open Database", "before_relaxation": {"space_group": "Pnnm", "cell": {"a": 5.938, "b": 6.696, "c": 3.204}, "sites": [["Os", "2a", 0, 0, 0], ["Sb", "4g", 0.1804, 0.3589, 0]]}}, "values": {"volume_Å3_per_atom": 20.9, "density_g_per_cm3": 11.49, "formation_energy_eV_per_atom": -0.024, "band_gap_eV": 0.31, "least_direct_gap_eV": 0.77, "magnetic_order": "none"}, "measured": ["Measured at 298 K: a = 5.938 Å, b = 6.696 Å and c = 3.204 Å (Bugaris et al., Inorganic Chemistry, 2014; COD 4340967). The relaxed volume is 1.6% smaller. In the measured cell, the relaxed fractional coordinates put every atom within 0.01 Å of its measured place."], "notes_on_the_results": {"notes": ["Relaxed OsSb₂: space group Pnnm, 6 atoms in the primitive cell, 20.90 Å³ per atom, 11.49 g/cm³", "Neighbours: Os has 6 Sb (2 at 2.61 and 4 at 2.64 Å) and 2 Os at 3.19 Å. Sb has 3 Os (1 at 2.61 and 2 at 2.64 Å) and 3 Sb (1 at 2.86 and 2 at 3.19 Å).", "Formation energy: −0.024 eV per atom, from hcp Os (space group P6_3/mmc) and rhombohedral Sb (space group R-3m).", "Magnetism: no moments survive from a start with parallel spins.", "Band gap (LDA): 0.31 eV, indirect, from the zone-boundary point k = (0.5, 0.5, 0.5) to a point near k = (0, 0, 0.25). The least direct gap is 0.77 eV, at a point near k = (0, 0.23, 0.26). Here k is in the reciprocal axes of the conventional cell."]}, "run_times": {"this_calculation": ["LDA single point, 3 runs (6 atoms): from 7 s (72 k-points, spin-polarised) to 10 s (384 k-points) on 4 vCPUs (Intel Xeon), summing to 26 s.", "LDA relaxation (6 atoms, 160 k-points, 6 steps): 10 s on 4 vCPUs (Intel Xeon).", "LDA single point with band energies, 3 runs (6 atoms, 200 k-points): from 5 s (bands at 10 k-points) to 10 s (bands at 167 k-points) on 4 vCPUs (Intel Xeon), summing to 22 s.", "Together these used 3.9 vCPU-minutes."]}}